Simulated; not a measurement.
{"material": "amorphous Sb₃₀Si₁₅Se₅₅", "nominal_atomic_percent": {"Sb": 30.0, "Se": 55.0, "Si": 15.0}, "how_its_cells_were_made": "A learned potential (a NEP) cooled 6 melts of about 100 atoms (starting temperature 1200 K) at 0.7 K/ps, under 0.3 GPa, and another, PET-MAD, annealed them. VASP, in r²SCAN+rVV10 without spin, then relaxed each glass's atoms and volume at 0 K. The melts were cooled under a load, which was chosen to bring six trial glasses near their measured densities. So fast a quench leaves more disorder than a real glass has, and the composition may really crystallise or unmix.", "cell": "Number 3 of 6. One cell's values scatter about the glass's.", "atoms_in_the_cell": {"Sb": 30, "Se": 55, "Si": 15}, "structure": {"method": "A learned potential's quench, last relaxed in r²SCAN+rVV10 by our DFT code.", "cubic_cell_side_angstrom": 14.579, "positions_angstrom": {"Sb": [[1.53, 5.22, 11.07], [13.15, 4.13, 13.53], [4.09, 0.59, 13.91], [2.85, 13.1, 0.93], [2.51, 12.14, 6.74], [14.39, 12.73, 1.6], [6.39, 5.4, 5.84], [6.61, 11.61, 5.81], [1.02, 0.63, 11.54], [1.19, 10.03, 8.22], [4.31, 2.71, 1.27], [6.21, 12.06, 13.04], [7.02, 10.93, 9.51], [13.47, 0.56, 9.46], [3.54, 8.73, 6.84], [1.6, 2.01, 2.02], [10.63, 6.16, 4.02], [14.42, 8.95, 14.48], [6.22, 8.17, 9.02], [3.36, 8.21, 2.78], [6.66, 8.43, 2.44], [12.14, 14.12, 13.98], [8.25, 7.29, 7.11], [4.36, 10.7, 0.27], [0.14, 7.28, 6.14], [11.55, 10.06, 12.63], [9.38, 9.93, 2.4], [6.24, 8.24, 5.32], [2.71, 6.62, 5.08], [7.87, 1.96, 8.35]], "Se": [[3.42, 10.51, 4.93], [9.06, 2.21, 4.51], [10.3, 9.13, 5.06], [3.88, 13.51, 3.34], [4.68, 13.15, 11.24], [2.8, 10.11, 10.33], [14.1, 9.62, 5.21], [10.8, 13.69, 5.07], [6.99, 14.22, 5.79], [13.86, 1.49, 13.58], [7.59, 5.28, 3.45], [0.07, 4.06, 7.16], [8.81, 9.66, 14.22], [13.2, 2.14, 4.7], [2.13, 1.05, 5.98], [11.18, 8.09, 1.77], [7.04, 7.11, 11.29], [3.79, 6.15, 1.22], [11.9, 8.08, 8.06], [12.03, 13.31, 10.64], [12.07, 11.55, 7.61], [11.91, 11.58, 2.09], [2.16, 2.95, 9.76], [4.79, 5.27, 8.9], [5.64, 1.88, 3.36], [13.54, 9.97, 10.83], [6.14, 10.98, 2.14], [8.38, 6.1, 0.14], [11.41, 2.14, 9.99], [11.4, 7.43, 12.72], [5.29, 1.52, 8.49], [13.35, 5.92, 4.2], [13.59, 4.67, 11.01], [8.13, 2.65, 0.81], [6.44, 14.28, 14.34], [8.55, 11.09, 7.46], [1.94, 4.28, 13.45], [10.63, 3.88, 12.99], [14.57, 6.66, 1.1], [1.77, 3.96, 3.76], [8.41, 4.19, 9.66], [9.83, 0.29, 13.1], [5.08, 12.07, 7.9], [11.9, 0.67, 1.76], [1.9, 8.06, 13.04], [0.19, 13.33, 4.09], [8.25, 0.03, 10.09], [8.62, 13.54, 2.37], [9.97, 10.24, 10.56], [1.9, 13.7, 9.31], [11.33, 4.33, 2.07], [10.81, 4.67, 6.41], [5.45, 3.5, 11.82], [0.91, 10.28, 1.83], [1.07, 12.67, 12.65]], "Si": [[12.09, 9.62, 6.34], [2.57, 12.27, 10.94], [1.94, 6.33, 14.54], [12.85, 4.17, 5.69], [8.76, 14.52, 4.43], [7.56, 3.02, 3.0], [9.95, 7.72, 14.44], [0.73, 2.75, 5.37], [10.38, 0.32, 10.88], [10.89, 13.48, 2.78], [9.73, 4.28, 0.48], [4.44, 3.18, 9.79], [2.02, 0.14, 3.84], [6.49, 5.07, 10.48], [11.88, 10.0, 9.29]]}}, "density": {"method": "The volume that VASP's r²SCAN+rVV10 gave after the learned potential's quench.", "known_error": "It was about 4% under the measured density in 32 chalcogenide glasses and films.", "g_per_cm3": 4.51}, "thermal_conductivity": {"method": "Calculated by the harmonic theory of Allen and Feldman, in r²SCAN+rVV10 without spin, by our plane-wave PAW DFT code. That relaxed the cell's atoms again at its volume, to 0.003 eV/Å, and found its force constants by perturbation theory, at 300 eV and Γ. They were interpolated to 4×4×4 wavevectors. The long-ranged forces of the Born charges are left out in this cell, where the filled and empty levels at that k-point, which may be a defect's, lie within 0.5 eV, and the levels there are smeared by 0.05 eV. A mode's diffusivity sums its couplings to the others by the heat flux, and we gave that sum's delta function a Gaussian's standard deviation of 0.41 meV, which is four spacings of the lower half of the modes. The modes have Bose–Einstein statistics, and the structure is frozen at every temperature. Anharmonicity, the long free paths of sound waves, any electrons' heat and a film's interfaces are left out.", "known_error": "It usually reads low, and it failed its check on changes. For about 35 chalcogenide glasses and films at room temperature, it gave a median of about 0.75 of the measured value, and 0.6 to 1.15 for eight in ten. Most bulk selenides read about 0.7, as did Ge₂Sb₂Te₅, the best-measured film, while one laboratory's films and two Te-rich glasses mostly read high. It followed the changes among bulk Ge–Ga–Se glasses, but among like tellurides it did worse than assuming none. Other temperatures are unchecked, and many such glasses soften or crystallise below 600 K.", "at_300_k_w_per_m_k": 0.129, "along_x_y_and_z_at_300_k_w_per_m_k": [0.134, 0.136, 0.115], "by_temperature_w_per_m_k": {"100 K": 0.118, "150 K": 0.124, "200 K": 0.127, "250 K": 0.128, "300 K": 0.129, "400 K": 0.129, "500 K": 0.13, "600 K": 0.13}}, "run_times": ["r²SCAN+rVV10 relaxation, perturbation theory and Allen–Feldman sums in our DFT code (100 atoms): 915 s on 16 vCPUs (AMD EPYC)."]}